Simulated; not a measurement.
{"formula": "La3PdAu3", "space_group": "Imm2", "property": "optical response and colour of a metal", "method": {"name": "r²SCAN", "program": "dft", "known_error": "In our tests on 21 metals, its reflectance near 633 nm missed the measured one by 4 percentage points in the median, but by 19 to 28 in copper, TiN and AuAl₂, and in an earlier test by 38 in VN."}, "notes": ["The spectrum is that of independent particles, without local fields or spin–orbit coupling. The free electrons' damping isn't calculated, but taken as 0.1 eV. The transitions between bands are smeared by 0.1 eV, and their lifetimes, which would smooth peaks and dips, are left out.", "A reflectance is a flat surface's at normal incidence, and the colour is that of its mirror reflection in daylight. They and ε are means over polarisations. The film is free-standing and has that mean ε, and the sunlight is AM1.5G. The sphere is far smaller than the wavelength, and a value for a range is a mean over photon energy.", "r²SCAN puts the filled d bands of Au too high, so any transitions from them begin too low, in a true metal by some tenths of an eV. r²SCAN misplaces the f levels of La, so the transitions from or to them are unreliable.", "The lowest plasmon is taken as the first energy at which ε₁ rises through zero with an ε₂ under 2, or under 5 if that zero is sharp. The strongest peak of energy loss can lie far higher. Over 8 eV ε₁ often grazes zero, so the plasmon can be many eV wide, and another zero could have counted. Its energy hasn't been tested against measurement."], "values": {"unscreened_plasma_energy_of_free_electrons_eV": 3.41, "least_unscreened_plasma_energy_over_polarisations_eV": 2.88, "polarisation_of_plasmon_and_onset": "along b", "lowest_plasmon_eV": 11.4, "interband_onset_eV": null, "reflectance_percent": {"450 nm": 42, "550 nm": 42, "633 nm": 53, "650 nm": 54}, "permittivity_at_633_nm": {"ε1": -4.0, "ε2": 10}, "interband_ε2": {"0.5 eV": 63, "0.75 eV": 56, "1 eV": 40, "1.25 eV": 27, "1.5 eV": 18, "2 eV": 9.9, "3 eV": 9.4, "5 eV": 6.6}, "plasmonic_quality_−ε1/ε2_at_633_nm": 0.39, "colour_CIELAB": {"L*": 72, "a*": 6, "b*": 3, "C*": 7}, "sunlight_absorbed_by_an_opaque_piece_percent": 42, "daylight_through_a_10_nm_film_percent": 41, "width_of_hyperbolic_range_eV": 0.0, "absorption_of_a_small_sphere_in_water_um2_per_um3": {"400 to 700 nm": 24, "700 to 1350 nm": 6.1}, "mean_interband_ε2_from_800_to_2500_nm": 39}, "structure": {"cell": {"a": 4.005, "b": 4.579, "c": 20.016}, "sites": [["La", "2a", 0, 0, 0], ["La", "2a", 0, 0, 0.3606], ["La", "2b", 0, 0.5, 0.175], ["Pd", "2b", 0, 0.5, 0.609], ["Au", "2a", 0, 0, 0.526], ["Au", "2a", 0, 0, 0.8336], ["Au", "2b", 0, 0.5, 0.7424]], "relaxed_in": "r²SCAN", "starting_structure": "a calculated one from the Alexandria database"}, "ground_state": {"method": "r²SCAN", "program": "dft", "energy_above_hull_meV_per_atom": 12, "magnetic_order": "none"}, "notes_on_the_results": {"notes": ["The free electrons' plasma energy is 3.41 eV (3.5 along a, 3.8 along b and 2.9 along c). The plasmon is given for light polarised along b, where the crystal conducts best. That polarisation's ε₁ first rises through zero at 2.31 eV, but with an ε₂ of 9.7 that is too damped to count as a plasmon. The lowest zero that is sharp, or has little loss, is the plasmon at 11.40 eV.", "For light polarised along b, the ε₂ of the transitions between bands is already over 1 at 0.3 eV, the lowest energy that is looked at, so no onset is given. A clear window, in which it stays under 1 just above the plasmon, is looked for only where the plasmon lies under 5 eV.", "At 633 nm, depending on the polarisation, it reflects 50% along a, 56% along b and 52% along c, a contrast of 5 points by the unrounded values.", "The absorption of a small sphere of it in water has no strong, clear peak between 0.5 and 5 eV, but rises to 65 μm² per μm³ by 5 eV. The sphere's plasmon needs ε₁ near −3.5 and a small ε₂.", "From 2.20 eV to 5.27 eV, ε₁ is negative for one polarisation and positive for another, and that is the widest of several such stretches. But to count as hyperbolic it has to be larger in size than ε₂ in both, and no such range is 0.05 eV wide. Within that stretch it comes nearest at 3.27 eV, where ε is 1.6 + 8.8i along a, −1.1 + 8.4i along b and −1.6 + 8.9i along c."]}, "run_times": {"this_property": ["r²SCAN single point with independent-particle optics (7 atoms, 392 k-points, 196-point k-mesh for the optics, 148 bands, k·p interpolation between the k-points): 2.1 min on 4 vCPUs (AMD EPYC)."]}}